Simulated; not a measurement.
{"material": "Si₀.₅₃₁₂₅Ge₀.₄₆₈₇₅/Si₀.₉₆₈₇₅Sn₀.₀₃₁₂₅ on Si(001)", "family": "junctions of silicon, germanium and tin", "design": {"substrate": "Si", "face": "001", "first": "Si0.53125Ge0.46875", "second": "Si0.96875Sn0.03125"}, "junction": "Si₀.₅₃₁₂₅Ge₀.₄₆₈₇₅/Si₀.₉₆₈₇₅Sn₀.₀₃₁₂₅ on Si(001)", "substrate": "Si", "face": "001", "method": "VASP. Each layer is strained to the substrate's lattice and relaxed in r²SCAN+rVV10. Its band edges are HSE06's, plus the shift that spin–orbit coupling gives the valence edge in r²SCAN. A superlattice of the two, relaxed in r²SCAN, lines them up. An alloy's conduction edge is the centre of its lowest unfolded valley. Its valence edge comes from the centre of its cell's three top levels, split again by the standard three-band formula, with its parents' calculated splitting under this strain and the cell's own strength of spin–orbit coupling.", "check_against_measurements": {"summary": "Against 19 measured junctions on (001), the barrier for holes missed by 0.10 eV on average, which passed narrowly. Most were measured by only one laboratory each, 17 have pure silicon as one side, and only three differ in tin, by up to 10%. The four barriers for electrons all join silicon to alloys with at most 35% germanium, so those in germanium-rich or tin alloys are unchecked, as are junctions of germanium with its tin alloys, the (110) face and the gaps.", "properties": {"barrier for holes": {"bar": "met", "least_change_taken_as_resolved": "0.2 eV"}, "barrier for electrons": {"bar": "missed, with only four measured junctions against the six needed, though those were 0.05 eV off on average", "least_change_taken_as_resolved": "0.2 eV"}}}, "limits": "The atoms are at rest and the interfaces abrupt. Each layer is taken as coherent and uniform, whether or not it could be grown so. This method's gaps are mostly too small, by up to about 0.3 eV in cubic III–V compounds, 0.5 in cubic II–VI ones and 0.9 in ZnO, so it can close a narrow gap that is really open. Against the centre of the top levels in cells of 256 atoms, in r²SCAN without spin–orbit coupling, an alloy's valence edge was mostly within 0.04 eV, but up to 0.12 too low in alloys of very unlike anions, whose highest, partly localised level lay up to 0.18 above it. The small cell also mixes the valleys, so the conduction edge can lie 0.3 eV above the cell's lowest level, and is then uncertain by about 0.1.", "definition": "A barrier is the step in energy that a carrier meets in passing from the first layer into the second, as the mean of the superlattice's two interfaces. For electrons it is the second layer's conduction edge less the first's, and for holes the first layer's valence edge less the second's.", "barriers_eV": {"HSE06": {"electrons": -0.177, "holes": 0.325}, "HSE06 with spin–orbit coupling": {"electrons": -0.177, "holes": 0.349}}, "alignment_as_calculated": "of type II, with electrons in the second layer and holes in the first, whose edges lie 0.62 eV apart, though its smaller barrier is near enough to zero for the method's error to change the type", "first_layer": {"material": "Si0.53125Ge0.46875", "cell": "one special quasirandom structure of 32 atoms", "unstrained_a_by_Vegards_law_A": 5.534, "mean_strain_in_plane_percent": -1.84, "strain_along_growth_axis_percent": 1.13, "mean_tensile_stress_in_plane_GPa": -3.0, "mean_bond_lengths_A": {"Ge–Ge": 2.418, "Si–Ge": 2.378, "Si–Si": 2.341}, "band_gap_eV": {"HSE06": 0.856, "HSE06 with spin–orbit coupling": 0.799}, "HSE06_valleys_above_conduction_edge_eV": {"Δ": [0.0, 0.0, 0.25], "X": [0.15, 0.15, 0.34], "L": [0.63, 0.66, 0.66, 0.65], "Γ": [1.91]}, "splitting_of_top_two_valence_bands_from_its_parents_under_this_strain_eV": 0.087, "small_cells_own_highest_level_above_the_valence_edge_eV": 0.004, "structure_before_relaxing": {"cell_A": [[7.682, 0.0, 0.0], [0.0, 7.682, 0.0], [0.0, 0.0, 11.263]], "symbols": ["Ge", "Si", "Si", "Ge", "Ge", "Si", "Ge", "Si", "Ge", "Si", "Si", "Si", "Si", "Si", "Ge", "Ge", "Si", "Ge", "Si", "Si", "Si", "Ge", "Ge", "Ge", "Si", "Ge", "Si", "Ge", "Si", "Ge", "Ge", "Si"], "positions_A": [[0.0, 0.0, 0.704], [1.92, 0.0, 2.112], [1.92, 1.92, 3.52], [0.0, 1.92, 4.928], [0.0, 0.0, 6.336], [1.92, 0.0, 7.743], [1.92, 1.92, 9.151], [0.0, 1.92, 10.559], [0.0, 3.841, 0.704], [1.92, 3.841, 2.112], [1.92, 5.762, 3.52], [0.0, 5.762, 4.928], [0.0, 3.841, 6.336], [1.92, 3.841, 7.743], [1.92, 5.762, 9.151], [0.0, 5.762, 10.559], [3.841, 0.0, 0.704], [5.762, 0.0, 2.112], [5.762, 1.92, 3.52], [3.841, 1.92, 4.928], [3.841, 0.0, 6.336], [5.762, 0.0, 7.743], [5.762, 1.92, 9.151], [3.841, 1.92, 10.559], [3.841, 3.841, 0.704], [5.762, 3.841, 2.112], [5.762, 5.762, 3.52], [3.841, 5.762, 4.928], [3.841, 3.841, 6.336], [5.762, 3.841, 7.743], [5.762, 5.762, 9.151], [3.841, 5.762, 10.559]]}, "structure_after_relaxing": {"cell_A": [[7.682, 0.0, 0.0], [0.0, 7.682, 0.0], [0.0, 0.0, 11.193]], "symbols": ["Ge", "Si", "Si", "Ge", "Ge", "Si", "Ge", "Si", "Ge", "Si", "Si", "Si", "Si", "Si", "Ge", "Ge", "Si", "Ge", "Si", "Si", "Si", "Ge", "Ge", "Ge", "Si", "Ge", "Si", "Ge", "Si", "Ge", "Ge", "Si"], "positions_A": [[0.03, 0.03, 0.72], [1.945, -0.001, 2.129], [1.959, 1.923, 3.477], [0.014, 1.946, 4.864], [0.03, -0.029, 6.275], [1.949, 0.001, 7.67], [1.904, 1.925, 9.06], [0.017, 1.921, 10.491], [0.03, 3.811, 0.72], [1.949, 3.841, 2.124], [1.906, 5.757, 3.478], [0.016, 5.737, 4.865], [0.03, 3.868, 6.274], [1.926, 3.841, 7.649], [1.963, 5.758, 9.059], [0.015, 5.761, 10.49], [3.811, -0.028, 0.722], [5.735, -0.001, 2.13], [5.723, 1.924, 3.528], [3.826, 1.921, 4.897], [3.812, 0.028, 6.275], [5.731, 0.001, 7.671], [5.779, 1.926, 9.118], [3.824, 1.924, 10.543], [3.811, 3.869, 0.721], [5.731, 3.841, 2.124], [5.779, 5.757, 3.529], [3.828, 5.761, 4.898], [3.813, 3.814, 6.275], [5.758, 3.841, 7.647], [5.717, 5.757, 9.118], [3.822, 5.758, 10.54]]}}, "second_layer": {"material": "Si0.96875Sn0.03125", "cell": "one special quasirandom structure of 32 atoms", "unstrained_a_by_Vegards_law_A": 5.466, "mean_strain_in_plane_percent": -0.62, "strain_along_growth_axis_percent": 0.43, "mean_tensile_stress_in_plane_GPa": -1.1, "mean_bond_lengths_A": {"Si–Si": 2.351, "Si–Sn": 2.512}, "band_gap_eV": {"HSE06": 1.004, "HSE06 with spin–orbit coupling": 0.971}, "HSE06_valleys_above_conduction_edge_eV": {"Δ": [0.0, 0.0, 0.08], "X": [0.11, 0.11, 0.18], "L": [1.07, 1.07, 1.07, 1.07], "Γ": [2.11]}, "splitting_of_top_two_valence_bands_from_its_parents_under_this_strain_eV": 0.039, "small_cells_own_highest_level_above_the_valence_edge_eV": 0.014, "structure_before_relaxing": {"cell_A": [[7.682, 0.0, 0.0], [0.0, 7.682, 0.0], [0.0, 0.0, 10.996]], "symbols": ["Si", "Si", "Si", "Si", "Si", "Si", "Si", "Si", "Si", "Si", "Si", "Si", "Si", "Si", "Si", "Si", "Si", "Si", "Si", "Si", "Si", "Si", "Si", "Si", "Si", "Si", "Si", "Si", "Si", "Sn", "Si", "Si"], "positions_A": [[0.0, 0.0, 0.687], [1.92, 0.0, 2.062], [1.92, 1.92, 3.436], [0.0, 1.92, 4.811], [0.0, 0.0, 6.185], [1.92, 0.0, 7.56], [1.92, 1.92, 8.934], [0.0, 1.92, 10.309], [0.0, 3.841, 0.687], [1.92, 3.841, 2.062], [1.92, 5.762, 3.436], [0.0, 5.762, 4.811], [0.0, 3.841, 6.185], [1.92, 3.841, 7.56], [1.92, 5.762, 8.934], [0.0, 5.762, 10.309], [3.841, 0.0, 0.687], [5.762, 0.0, 2.062], [5.762, 1.92, 3.436], [3.841, 1.92, 4.811], [3.841, 0.0, 6.185], [5.762, 0.0, 7.56], [5.762, 1.92, 8.934], [3.841, 1.92, 10.309], [3.841, 3.841, 0.687], [5.762, 3.841, 2.062], [5.762, 5.762, 3.436], [3.841, 5.762, 4.811], [3.841, 3.841, 6.185], [5.762, 3.841, 7.56], [5.762, 5.762, 8.934], [3.841, 5.762, 10.309]]}, "structure_after_relaxing": {"cell_A": [[7.682, 0.0, 0.0], [0.0, 7.682, 0.0], [0.0, 0.0, 10.979]], "symbols": ["Si", "Si", "Si", "Si", "Si", "Si", "Si", "Si", "Si", "Si", "Si", "Si", "Si", "Si", "Si", "Si", "Si", "Si", "Si", "Si", "Si", "Si", "Si", "Si", "Si", "Si", "Si", "Si", "Si", "Sn", "Si", "Si"], "positions_A": [[0.02, -0.0, 0.713], [1.92, -0.0, 2.059], [1.92, 1.901, 3.404], [0.018, 1.9, 4.775], [0.002, 0.0, 6.18], [1.92, -0.0, 7.548], [1.92, 1.919, 8.916], [0.02, 1.902, 10.321], [0.0, 3.841, 0.688], [1.92, 3.841, 2.058], [1.92, 5.781, 3.404], [0.018, 5.782, 4.775], [0.114, 3.841, 6.075], [1.92, 3.841, 7.541], [1.92, 5.763, 8.916], [0.02, 5.78, 10.321], [3.821, -0.0, 0.713], [5.762, -0.0, 2.06], [5.762, 1.92, 3.429], [3.823, 1.9, 4.775], [3.839, 0.0, 6.18], [5.762, 0.0, 7.556], [5.762, 1.807, 9.022], [3.821, 1.902, 10.321], [3.841, 3.841, 0.688], [5.762, 3.841, 2.059], [5.762, 5.762, 3.429], [3.823, 5.782, 4.775], [3.727, 3.841, 6.075], [5.762, 3.841, 7.548], [5.762, 5.875, 9.022], [3.821, 5.78, 10.321]]}}, "superlattice_before_relaxing": {"cell_A": [[7.682, 0.0, 0.0], [0.0, 7.682, 0.0], [0.0, 0.0, 33.258]], "symbols": ["Ge", "Si", "Si", "Ge", "Ge", "Si", "Ge", "Si", "Ge", "Si", "Si", "Si", "Si", "Si", "Ge", "Ge", "Si", "Ge", "Si", "Si", "Si", "Ge", "Ge", "Ge", "Si", "Ge", "Si", "Ge", "Si", "Ge", "Ge", "Si", "Ge", "Si", "Si", "Ge", "Ge", "Si", "Si", "Si", "Si", "Ge", "Si", "Si", "Si", "Ge", "Si", "Ge", "Si", "Si", "Si", "Si", "Si", "Si", "Si", "Si", "Si", "Si", "Si", "Si", "Si", "Si", "Si", "Si", "Si", "Si", "Si", "Si", "Si", "Si", "Si", "Si", "Si", "Si", "Si", "Si", "Si", "Sn", "Si", "Si", "Si", "Si", "Si", "Si", "Si", "Si", "Si", "Si", "Si", "Si", "Si", "Si", "Si", "Si", "Si", "Si"], "positions_A": [[0.03, 0.03, 0.72], [1.945, 7.681, 2.129], [1.959, 1.923, 3.477], [0.014, 1.946, 4.864], [0.03, 7.653, 6.275], [1.949, 0.001, 7.67], [1.904, 1.925, 9.06], [0.017, 1.921, 10.491], [0.03, 3.811, 0.72], [1.949, 3.841, 2.124], [1.906, 5.757, 3.478], [0.016, 5.737, 4.865], [0.03, 3.868, 6.274], [1.926, 3.841, 7.649], [1.963, 5.758, 9.059], [0.015, 5.761, 10.49], [3.811, 7.654, 0.722], [5.735, 7.681, 2.13], [5.723, 1.924, 3.528], [3.826, 1.921, 4.897], [3.812, 0.028, 6.275], [5.731, 0.001, 7.671], [5.779, 1.926, 9.118], [3.824, 1.924, 10.543], [3.811, 3.869, 0.721], [5.731, 3.841, 2.124], [5.779, 5.757, 3.529], [3.828, 5.761, 4.898], [3.813, 3.814, 6.275], [5.758, 3.841, 7.647], [5.717, 5.757, 9.118], [3.822, 5.758, 10.54], [0.03, 0.03, 11.913], [1.945, 7.681, 13.322], [1.959, 1.923, 14.67], [0.014, 1.946, 16.057], [0.03, 3.811, 11.913], [1.949, 3.841, 13.317], [1.906, 5.757, 14.67], [0.016, 5.737, 16.058], [3.811, 7.654, 11.915], [5.735, 7.681, 13.323], [5.723, 1.924, 14.721], [3.826, 1.921, 16.09], [3.811, 3.869, 11.914], [5.731, 3.841, 13.317], [5.779, 5.757, 14.722], [3.828, 5.761, 16.091], [0.02, 0.0, 17.503], [1.92, 0.0, 18.848], [1.92, 1.901, 20.193], [0.018, 1.9, 21.565], [0.002, 0.0, 22.969], [1.92, 0.0, 24.337], [1.92, 1.919, 25.706], [0.02, 1.902, 27.11], [0.0, 3.841, 17.477], [1.92, 3.841, 18.847], [1.92, 5.781, 20.193], [0.018, 5.782, 21.565], [0.114, 3.841, 22.864], [1.92, 3.841, 24.33], [1.92, 5.763, 25.706], [0.02, 5.78, 27.11], [3.821, 0.0, 17.503], [5.762, 0.0, 18.849], [5.762, 1.92, 20.219], [3.823, 1.9, 21.565], [3.839, 0.0, 22.969], [5.762, 0.0, 24.345], [5.762, 1.807, 25.811], [3.821, 1.902, 27.11], [3.841, 3.841, 17.477], [5.762, 3.841, 18.848], [5.762, 5.762, 20.219], [3.823, 5.782, 21.565], [3.727, 3.841, 22.864], [5.762, 3.841, 24.337], [5.762, 5.875, 25.811], [3.821, 5.78, 27.11], [0.02, 0.0, 28.482], [1.92, 0.0, 29.827], [1.92, 1.901, 31.172], [0.018, 1.9, 32.544], [0.0, 3.841, 28.456], [1.92, 3.841, 29.826], [1.92, 5.781, 31.172], [0.018, 5.782, 32.544], [3.821, 0.0, 28.482], [5.762, 0.0, 29.828], [5.762, 1.92, 31.198], [3.823, 1.9, 32.544], [3.841, 3.841, 28.456], [5.762, 3.841, 29.827], [5.762, 5.762, 31.198], [3.823, 5.782, 32.544]]}, "superlattice_after_relaxing": {"cell_A": [[7.682, 0.0, 0.0], [0.0, 7.682, 0.0], [0.0, 0.0, 33.258]], "symbols": ["Ge", "Si", "Si", "Ge", "Ge", "Si", "Ge", "Si", "Ge", "Si", "Si", "Si", "Si", "Si", "Ge", "Ge", "Si", "Ge", "Si", "Si", "Si", "Ge", "Ge", "Ge", "Si", "Ge", "Si", "Ge", "Si", "Ge", "Ge", "Si", "Ge", "Si", "Si", "Ge", "Ge", "Si", "Si", "Si", "Si", "Ge", "Si", "Si", "Si", "Ge", "Si", "Ge", "Si", "Si", "Si", "Si", "Si", "Si", "Si", "Si", "Si", "Si", "Si", "Si", "Si", "Si", "Si", "Si", "Si", "Si", "Si", "Si", "Si", "Si", "Si", "Si", "Si", "Si", "Si", "Si", "Si", "Sn", "Si", "Si", "Si", "Si", "Si", "Si", "Si", "Si", "Si", "Si", "Si", "Si", "Si", "Si", "Si", "Si", "Si", "Si"], "positions_A": [[0.021, 0.005, 0.683], [1.944, 7.681, 2.093], [1.955, 1.923, 3.447], [0.017, 1.946, 4.848], [0.031, 7.65, 6.26], [1.95, 0.001, 7.66], [1.904, 1.925, 9.054], [0.021, 1.921, 10.493], [0.017, 3.835, 0.693], [1.95, 3.841, 2.087], [1.912, 5.757, 3.448], [0.018, 5.736, 4.84], [0.031, 3.87, 6.257], [1.926, 3.841, 7.637], [1.965, 5.758, 9.053], [0.019, 5.762, 10.491], [3.819, 7.676, 0.688], [5.735, 7.681, 2.112], [5.727, 1.922, 3.512], [3.823, 1.921, 4.873], [3.81, 0.03, 6.259], [5.73, 0.001, 7.662], [5.78, 1.926, 9.117], [3.822, 1.926, 10.547], [3.822, 3.846, 0.685], [5.727, 3.841, 2.111], [5.773, 5.758, 3.512], [3.825, 5.762, 4.883], [3.812, 3.812, 6.259], [5.758, 3.841, 7.637], [5.716, 5.756, 9.116], [3.819, 5.756, 10.545], [0.036, 0.031, 11.921], [1.948, 7.681, 13.342], [1.96, 1.921, 14.7], [0.002, 1.925, 16.081], [0.037, 3.811, 11.919], [1.946, 3.842, 13.343], [1.901, 5.761, 14.7], [0.004, 5.757, 16.093], [3.809, 7.653, 11.922], [5.735, 7.681, 13.328], [5.724, 1.925, 14.725], [3.84, 1.926, 16.11], [3.807, 3.87, 11.929], [5.737, 3.842, 13.322], [5.785, 5.757, 14.725], [3.842, 5.757, 16.099], [-0.008, -0.021, 17.465], [1.918, 0.0, 18.798], [1.914, 1.888, 20.18], [0.022, 1.896, 21.568], [0.002, -0.002, 22.974], [1.92, 0.0, 24.342], [1.919, 1.918, 25.711], [0.023, 1.898, 27.124], [0.004, 3.862, 17.486], [1.918, 3.841, 18.857], [1.924, 5.794, 20.18], [0.022, 5.787, 21.56], [0.117, 3.843, 22.862], [1.92, 3.841, 24.333], [1.919, 5.764, 25.711], [0.023, 5.784, 27.125], [3.851, 0.022, 17.477], [5.765, 0.0, 18.849], [5.768, 1.919, 20.222], [3.819, 1.895, 21.557], [3.839, 0.002, 22.973], [5.762, 0.0, 24.35], [5.763, 1.804, 25.821], [3.817, 1.898, 27.118], [3.839, 3.82, 17.5], [5.765, 3.841, 18.855], [5.759, 5.763, 20.222], [3.82, 5.787, 21.565], [3.724, 3.839, 22.861], [5.762, 3.841, 24.341], [5.762, 5.879, 25.821], [3.817, 5.784, 27.118], [0.03, 0.001, 28.51], [1.924, -0.0, 29.884], [1.93, 1.933, 31.209], [-0.001, 1.926, 32.538], [-0.001, 3.84, 28.465], [1.926, 3.841, 29.826], [1.925, 5.749, 31.209], [-0.001, 5.755, 32.548], [3.809, -0.001, 28.501], [5.755, -0.0, 29.835], [5.749, 1.921, 31.201], [3.838, 1.923, 32.589], [3.841, 3.842, 28.454], [5.755, 3.841, 29.829], [5.754, 5.76, 31.201], [3.838, 5.758, 32.579]]}, "run_times": ["r²SCAN+rVV10 relaxation of a strained layer in VASP, 2 runs (32 atoms): 949 to 1,197 s each on 16 vCPUs (AMD EPYC, Intel Xeon).", "r²SCAN and HSE06 levels of a strained layer in VASP, 2 runs (32 atoms): 376 to 1,871 s each on 16 vCPUs (AMD EPYC, Intel Xeon).", "r²SCAN levels of a strained layer, without and with spin–orbit coupling, in VASP, 2 runs (32 atoms): 212 to 416 s each on 16 vCPUs (AMD EPYC).", "r²SCAN relaxation of the superlattice in VASP (96 atoms): 532 s on 60 vCPUs (AMD EPYC)."]}